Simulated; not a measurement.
{"formula": "NaCeRhH6", "space_group": "F-43m", "property": "plasma frequency and Fermi velocity", "method": {"name": "r²SCAN", "program": "The DFT code and BoltzTraP2 26.3.1", "known_error": "In our tests on 28 metals, its plasma frequencies missed the measured ones by 13% in the median and were mostly too high, most of all in the magnets Fe and FeSn, at 1.7 and 2.6 times the measured."}, "notes": ["BoltzTraP2 interpolated the bands from 120 irreducible k-points. The sums over the Fermi surface are at 300 K, without spin–orbit coupling, averaged over magnetic domains. The plasma frequency is Drude's, unscreened. All electrons are taken to have one mean free path λ, which isn't calculated. Correlations that make electrons heavier are left out.", "These are the figures of the magnetic order that is given, and can change much with that order.", "Where Ce's 4f states lie at the Fermi level, their correlation can make the real velocity and plasma frequency far lower.", "The remaining notes are on the crystal's structure and ground state.", "r²SCAN leaves the 4f electron of trivalent Ce at the Fermi level, which can make an insulator a metal. A partly filled 4f shell has several states in r²SCAN, and a calculation can end in one that is up to 0.1 eV per atom above the lowest.", "r²SCAN can give a metal moments that are too large, or that the real one lacks, and can choose the wrong order."], "caution": "The crystal's structure or ground state is in some doubt; see the notes after the results.", "structure": {"cell": {"a": 7.265}, "sites": [["Na", "4a", 0, 0, 0], ["Ce", "4b", 0.5, 0.5, 0.5], ["Rh", "4c", 0.25, 0.25, 0.25], ["H", "24g", 0.0165, 0.25, 0.25]], "relaxed_in": "r²SCAN", "starting_structure": "a calculated one, made by putting other elements into a structure from the Materials Project or the Crystallography Open Database and relaxing it with the learned potential PET-OMat"}, "values": {"plasma_frequency_eV": 2.14, "rms_fermi_velocity_1e5_m_per_s": 2.62, "resistivity_times_mean_free_path_1e-16_ohm_m2": 29.0}, "ground_state": {"method": "r²SCAN", "program": "dft", "energy_above_hull_meV_per_atom": 0, "magnetic_order": "antiferromagnetic", "kind_of_order_is_decided_in_this_method": false}, "notes_on_the_results": {"notes": ["On their own k-mesh, these sums have 0.27 states per eV and atom at the Fermi level.", "The remaining notes are on the crystal's structure and ground state.", "The magnetic order is undecided, since the lowest states are too close to rank with confidence."]}, "run_times": {"this_property": ["r²SCAN single point with band energies, 3 runs (18 atoms, 512 k-points, spin-polarised): from 39 s (bands at 50 k-points) to 95 s (bands at 320 k-points) on 16 vCPUs (Intel Xeon), summing to 3.0 min.", "BoltzTraP2, band interpolation and Boltzmann transport, 2 runs (18 atoms, 10 bands): 3 s (50 irreducible k-points) and 3 s (120 irreducible k-points) on 4 vCPUs (AMD EPYC).", "Together these used 48 vCPU-minutes."]}}